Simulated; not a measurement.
{"pair": "Br–Ru", "atomic_numbers": [35, 44], "series": ["Short-range repulsion between Br and another atom", "Short-range repulsion between Ru and another atom"], "about": "The energy of two neutral atoms as they're pushed together, over that of the separate atoms in the same method. It sets how an ion scatters and slows in plasma etching, sputtering and implantation. Each value is that of the lowest electronic state found with the nuclei at rest. A real collision can be too fast to stay in that state, and can eject electrons, and in a solid the neighbours change the last few eV.", "method": "All-electron calculations in PySCF, spin-unrestricted, with scalar relativity (spin-free X2C), Gaussian nuclei, density fitting and no spin–orbit coupling. The basis is Dyall's uncontracted all-electron triple-zeta one, to which we added even-tempered diffuse functions, and d and f functions in its gaps. It has no counterpoise correction. Of the functionals, r²SCAN is the main one, and only ωB97M-V has a term for dispersion.", "search": "At each distance r²SCAN searched the spins and the numbers of filled σ, π, δ and φ orbitals, in the like double-zeta basis, with real orbitals and the symmetry C2v. It moved one electron at a time, tried the neighbouring distances' configurations and orbitals, and tried opposite spins on the two atoms. The other methods ranked up to twelve of its configurations within 2 eV of its lowest, in that basis. Its own lowest few and each of theirs were then run in the triple-zeta basis, where each method gives its lowest. They all start from r²SCAN's orbitals, so they can miss a state that it puts higher or lacks, as where Hartree–Fock would part the two spins further, or slide into another of the same symmetry. No solution's stability was tested, so one may be a saddle point, and too high. For each free atom, up to eight within 2 eV were run in every method. A d-block atom was also run from every high-spin filling of its s and d orbitals, and of their hybrids. Under about 100 eV, Hartree–Fock then made a like search of its own for the pair, and gives the lower of its two results. MP2 and CCSD(T) weren't run on that search's states.", "correlated_methods": "CCSD(T) is unrestricted MP2 in the triple-zeta basis, plus the difference between CCSD(T) and MP2 in the double-zeta one, without its highest empty orbitals. For the pair it's the lowest over the configurations that are lowest in r²SCAN, ωB97M-V or MP2. A run with an amplitude over 0.6 has broken down, and isn't counted, for the pair or for an atom. CCSD(T) also needs the same Hartree–Fock determinant in both bases. So under 100 eV it isn't given where a jump in the difference between their MP2 correlation energies suggests otherwise, as at about 0.2% of points. MP2 and CCSD(T) correlate the outer 33 of the 79 electrons, and are given only at distances where a gap still lies between those and the rest. In MP2 tests of four heavy pairs that freeze shallow shells, that raised the repulsion by up to 4% at 20 to 110 eV, and by up to 16% at a few eV.", "formulas": "ZBL, Kr–C and Molière aren't calculations of this pair. They're the general screened Coulomb formulas that simulators of sputtering and implantation use, with the last two on Firsov's screening length, as in SDTrimSP's manual (Mutzke et al., report IPP 2019-02).", "numerical_checks": "A sample of 89 pairs was searched again, about twice as widely. Atoms with open d shells are the hardest to search, and there is one such atom in 39 of those pairs, and two in 14. Of the sample's 1845 distances, the second search was over 0.05 eV lower at 5 (at worst by 0.08 eV, for Mg–La at 2.2 Å, or 4% of its energy of 2.11 eV), and the first at 4 (at worst by 0.12 eV, for Br–Zr at 2 Å, or 7.1% of its energy of -1.67 eV). At 24 test geometries of 12 pairs, a much finer grid, exact integrals on the same density, and dropping fewer nearly dependent functions each moved r²SCAN's repulsion by at most 0.004 eV, and at most 0.7%.", "lab_check": "This sort of pair hasn't been checked against measurements, which we have only for pairs of noble gases. Pairs of noble gases missed our check against 26 curves of 14 pairs, which were fitted to the scattering of fast beams between 1954 and 1974, and mostly come from one review (Leonas, Sov. Phys. Usp. 15, 266 (1973)). At the middles of those curves, from 0.4 to 78 eV, r²SCAN's closest approach is off by a mean 5.4% (the mark was 5%, the signed mean is +3.7% and the worst 13%), CCSD(T)'s by 5.4% and the ZBL formula's by 9.7%. In its changes between pairs, of a mean 0.61 Å, r²SCAN is off by 21% (the mark was a third), with the right sign in 219 of the 222 over 0.1 Å.", "free_atoms_in_r²SCAN": {"Br": {"spin": 1, "highest_filled_level_eV": -7.75}, "Ru": {"spin": 4, "highest_filled_level_eV": -4.29}}, "energies_eV": [{"distance_Å": 0.3, "r²SCAN": 9521.8, "LDA": 9497.5, "PBE0": 9516.3, "ωB97M-V": 9521.4, "Hartree–Fock": 9535.3, "ZBL": 9653.1, "Kr–C": 9302.8, "Molière": 9809.4}, {"distance_Å": 0.35, "r²SCAN": 6361.5, "LDA": 6341.8, "PBE0": 6357.1, "ωB97M-V": 6361.4, "Hartree–Fock": 6371.4, "ZBL": 6482.4, "Kr–C": 6250.4, "Molière": 6885.9}, {"distance_Å": 0.4, "r²SCAN": 4469.5, "LDA": 4453.0, "PBE0": 4466.0, "ωB97M-V": 4469.7, "Hartree–Fock": 4478.3, "ZBL": 4504.6, "Kr–C": 4335.0, "Molière": 4986.5}, {"distance_Å": 0.45, "r²SCAN": 3223.4, "LDA": 3210.1, "PBE0": 3221.5, "ωB97M-V": 3224.0, "Hartree–Fock": 3234.3, "MP2": 3226.0, "CCSD(T)": 3227.9, "ZBL": 3217.2, "Kr–C": 3084.4, "Molière": 3692.2}, {"distance_Å": 0.5, "r²SCAN": 2294.6, "LDA": 2284.1, "PBE0": 2292.9, "ωB97M-V": 2294.8, "Hartree–Fock": 2300.7, "MP2": 2294.3, "CCSD(T)": 2295.8, "ZBL": 2349.6, "Kr–C": 2241.7, "Molière": 2778.9}, {"distance_Å": 0.6, "r²SCAN": 1240.0, "LDA": 1232.4, "PBE0": 1239.2, "ωB97M-V": 1240.3, "Hartree–Fock": 1245.0, "MP2": 1238.7, "CCSD(T)": 1240.1, "ZBL": 1320.4, "Kr–C": 1246.1, "Molière": 1629.6}, {"distance_Å": 0.7, "r²SCAN": 731.5, "LDA": 725.4, "PBE0": 731.2, "ωB97M-V": 731.9, "Hartree–Fock": 736.6, "MP2": 730.3, "CCSD(T)": 731.7, "ZBL": 782.0, "Kr–C": 730.2, "Molière": 986.4}, {"distance_Å": 0.8, "r²SCAN": 453.9, "LDA": 448.6, "PBE0": 453.6, "ωB97M-V": 454.2, "Hartree–Fock": 459.0, "MP2": 452.8, "CCSD(T)": 454.2, "ZBL": 481.5, "Kr–C": 444.8, "Molière": 610.4}, {"distance_Å": 0.9, "r²SCAN": 286.1, "LDA": 281.5, "PBE0": 286.0, "ωB97M-V": 286.4, "Hartree–Fock": 291.4, "MP2": 285.1, "CCSD(T)": 286.6, "ZBL": 305.6, "Kr–C": 278.9, "Molière": 383.8}, {"distance_Å": 1.0, "r²SCAN": 179.5, "LDA": 175.5, "PBE0": 179.6, "ωB97M-V": 179.9, "Hartree–Fock": 185.4, "MP2": 178.0, "CCSD(T)": 180.0, "ZBL": 198.9, "Kr–C": 178.7, "Molière": 244.4}, {"distance_Å": 1.1, "r²SCAN": 111.8, "LDA": 108.4, "PBE0": 111.9, "ωB97M-V": 112.4, "Hartree–Fock": 117.1, "MP2": 110.4, "CCSD(T)": 112.2, "ZBL": 132.3, "Kr–C": 116.4, "Molière": 157.3}, {"distance_Å": 1.2, "r²SCAN": 70.01, "LDA": 66.92, "PBE0": 70.03, "ωB97M-V": 70.4, "Hartree–Fock": 74.83, "MP2": 68.6, "CCSD(T)": 70.29, "ZBL": 89.75, "Kr–C": 76.77, "Molière": 102.0}, {"distance_Å": 1.3, "r²SCAN": 43.78, "LDA": 40.73, "PBE0": 43.84, "ωB97M-V": 44.09, "Hartree–Fock": 48.52, "MP2": 42.19, "CCSD(T)": 43.82, "ZBL": 61.94, "Kr–C": 51.14, "Molière": 66.63}, {"distance_Å": 1.4, "r²SCAN": 27.03, "LDA": 24.22, "PBE0": 27.11, "ωB97M-V": 27.26, "Hartree–Fock": 31.5, "MP2": 25.55, "CCSD(T)": 27.02, "ZBL": 43.43, "Kr–C": 34.33, "Molière": 43.78}, {"distance_Å": 1.5, "r²SCAN": 16.12, "LDA": 13.71, "PBE0": 16.3, "ωB97M-V": 16.48, "Hartree–Fock": 20.02, "MP2": 15.0, "CCSD(T)": 16.28, "ZBL": 30.91, "Kr–C": 23.2, "Molière": 28.92}, {"distance_Å": 1.6, "r²SCAN": 8.793, "LDA": 6.894, "PBE0": 8.999, "ωB97M-V": 9.125, "Hartree–Fock": 12.43, "MP2": 8.174, "CCSD(T)": 9.02, "ZBL": 22.29, "Kr–C": 15.76, "Molière": 19.19}, {"distance_Å": 1.8, "r²SCAN": 0.963, "LDA": -0.579, "PBE0": 1.192, "ωB97M-V": 1.204, "Hartree–Fock": 3.973, "MP2": 0.663, "CCSD(T)": 1.18, "ZBL": 12.01, "Kr–C": 7.367, "Molière": 8.54}, {"distance_Å": 2.0, "r²SCAN": -2.149, "LDA": -3.39, "PBE0": -1.935, "ωB97M-V": -2.028, "Hartree–Fock": 0.204, "MP2": -2.24, "CCSD(T)": -1.962, "ZBL": 6.732, "Kr–C": 3.49, "Molière": 3.849}, {"distance_Å": 2.2, "r²SCAN": -3.178, "LDA": -4.168, "PBE0": -2.998, "ωB97M-V": -3.173, "Hartree–Fock": -1.469, "MP2": -3.17, "CCSD(T)": -3.02, "ZBL": 3.891, "Kr–C": 1.671, "Molière": 1.752}], "closest_approach": {"about": "The turning point of a head-on collision with that energy in the centre-of-mass frame, by interpolating each method's energies.", "values": [{"energy_eV": 1, "distance_Å": {"r²SCAN": 1.798, "LDA": 1.738, "PBE0": 1.808, "ωB97M-V": 1.809, "Hartree–Fock": 1.942, "MP2": 1.785, "CCSD(T)": 1.808, "ZBL": 2.733, "Kr–C": 2.341, "Molière": 2.344}, "formulas'_errors_in_%_of_r²SCAN's_distance": {"ZBL": 52.0, "Kr–C": 30.2, "Molière": 30.3}, "of_the_methods_but_Hartree–Fock": {"spread_in_%_of_r²SCAN's_distance": 3.9, "against_ZBL": "all stop the atoms closer together"}}, {"energy_eV": 3, "distance_Å": {"r²SCAN": 1.727, "LDA": 1.682, "PBE0": 1.734, "ωB97M-V": 1.736, "Hartree–Fock": 1.838, "MP2": 1.716, "CCSD(T)": 1.734, "ZBL": 2.298, "Kr–C": 2.041, "Molière": 2.063}, "formulas'_errors_in_%_of_r²SCAN's_distance": {"ZBL": 33.0, "Kr–C": 18.1, "Molière": 19.4}, "of_the_methods_but_Hartree–Fock": {"spread_in_%_of_r²SCAN's_distance": 3.1, "against_ZBL": "all stop the atoms closer together"}}, {"energy_eV": 10, "distance_Å": {"r²SCAN": 1.58, "LDA": 1.549, "PBE0": 1.583, "ωB97M-V": 1.586, "Hartree–Fock": 1.643, "MP2": 1.569, "CCSD(T)": 1.584, "ZBL": 1.862, "Kr–C": 1.719, "Molière": 1.761}, "formulas'_errors_in_%_of_r²SCAN's_distance": {"ZBL": 17.8, "Kr–C": 8.8, "Molière": 11.4}, "of_the_methods_but_Hartree–Fock": {"spread_in_%_of_r²SCAN's_distance": 2.3, "against_ZBL": "all stop the atoms closer together"}}, {"energy_eV": 30, "distance_Å": {"r²SCAN": 1.379, "LDA": 1.36, "PBE0": 1.379, "ωB97M-V": 1.38, "Hartree–Fock": 1.411, "MP2": 1.368, "CCSD(T)": 1.379, "ZBL": 1.509, "Kr–C": 1.434, "Molière": 1.491}, "formulas'_errors_in_%_of_r²SCAN's_distance": {"ZBL": 9.4, "Kr–C": 4.0, "Molière": 8.1}, "of_the_methods_but_Hartree–Fock": {"spread_in_%_of_r²SCAN's_distance": 1.5, "against_ZBL": "all stop the atoms closer together"}}, {"energy_eV": 100, "distance_Å": {"r²SCAN": 1.124, "LDA": 1.117, "PBE0": 1.124, "ωB97M-V": 1.125, "Hartree–Fock": 1.135, "MP2": 1.121, "CCSD(T)": 1.125, "ZBL": 1.172, "Kr–C": 1.136, "Molière": 1.205}, "formulas'_errors_in_%_of_r²SCAN's_distance": {"ZBL": 4.3, "Kr–C": 1.1, "Molière": 7.2}, "of_the_methods_but_Hartree–Fock": {"spread_in_%_of_r²SCAN's_distance": 0.7, "against_ZBL": "all stop the atoms closer together"}}, {"energy_eV": 300, "distance_Å": {"r²SCAN": 0.89, "LDA": 0.886, "PBE0": 0.89, "ωB97M-V": 0.89, "Hartree–Fock": 0.894, "MP2": 0.889, "CCSD(T)": 0.89, "ZBL": 0.904, "Kr–C": 0.884, "Molière": 0.954}, "formulas'_errors_in_%_of_r²SCAN's_distance": {"ZBL": 1.6, "Kr–C": -0.6, "Molière": 7.3}, "of_the_methods_but_Hartree–Fock": {"spread_in_%_of_r²SCAN's_distance": 0.4, "against_ZBL": "all stop the atoms closer together"}}, {"energy_eV": 1000, "distance_Å": {"r²SCAN": 0.639, "LDA": 0.638, "PBE0": 0.639, "ωB97M-V": 0.639, "Hartree–Fock": 0.64, "MP2": 0.639, "CCSD(T)": 0.639, "ZBL": 0.652, "Kr–C": 0.64, "Molière": 0.697}, "formulas'_errors_in_%_of_r²SCAN's_distance": {"ZBL": 2.0, "Kr–C": 0.1, "Molière": 9.1}, "of_the_methods_but_Hartree–Fock": {"spread_in_%_of_r²SCAN's_distance": 0.2, "against_ZBL": "all stop the atoms closer together"}}, {"energy_eV": 3000, "distance_Å": {"r²SCAN": 0.4607, "LDA": 0.46, "PBE0": 0.4606, "ωB97M-V": 0.4607, "Hartree–Fock": 0.4611, "MP2": 0.4604, "CCSD(T)": 0.4604, "ZBL": 0.4608, "Kr–C": 0.4542, "Molière": 0.4863}, "formulas'_errors_in_%_of_r²SCAN's_distance": {"ZBL": 0.0, "Kr–C": -1.4, "Molière": 5.6}, "of_the_methods_but_Hartree–Fock": {"spread_in_%_of_r²SCAN's_distance": 0.1, "against_ZBL": "all stop the atoms closer together"}}]}, "momentum_transfer_cross_section": {"about": "The classical scattering integral of 1 − cos θ over the impact area, at that energy in the centre-of-mass frame, by our own quadrature. A calculated curve counts only where it's positive, so the pair's attraction is left out. The nuclear stopping is the energy that the moving atom loses to one at rest, integrated over the impact area, and so is that area times half its loss in a head-on collision. It's for the elements' mean masses, and leaves out electronic stopping.", "values": [{"energy_eV": 100, "area_Å²": {"r²SCAN": 4.55, "LDA": 4.48, "PBE0": 4.55, "ωB97M-V": 4.56, "Hartree–Fock": 4.66, "MP2": 4.51, "CCSD(T)": 4.55, "ZBL": 5.02, "Kr–C": 4.68, "Molière": 5.19}, "formulas'_errors_in_%_of_r²SCAN's_area": {"ZBL": 10.2, "Kr–C": 2.8, "Molière": 13.9}, "nuclear_stopping": {"Br on Ru": {"energy_in_the_laboratory_eV": 179, "eV_Å²": {"r²SCAN": 402.0, "ZBL": 443.0}}, "Ru on Br": {"energy_in_the_laboratory_eV": 226, "eV_Å²": {"r²SCAN": 509.0, "ZBL": 561.0}}}}, {"energy_eV": 300, "area_Å²": {"r²SCAN": 2.95, "LDA": 2.92, "PBE0": 2.95, "ωB97M-V": 2.95, "Hartree–Fock": 2.98, "MP2": 2.94, "CCSD(T)": 2.95, "ZBL": 3.06, "Kr–C": 2.92, "Molière": 3.36}, "formulas'_errors_in_%_of_r²SCAN's_area": {"ZBL": 3.9, "Kr–C": -0.9, "Molière": 13.9}, "nuclear_stopping": {"Br on Ru": {"energy_in_the_laboratory_eV": 537, "eV_Å²": {"r²SCAN": 781.0, "ZBL": 811.0}}, "Ru on Br": {"energy_in_the_laboratory_eV": 679, "eV_Å²": {"r²SCAN": 988.0, "ZBL": 1030.0}}}}, {"energy_eV": 1000, "area_Å²": {"r²SCAN": 1.61, "LDA": 1.6, "PBE0": 1.61, "ωB97M-V": 1.61, "Hartree–Fock": 1.61, "MP2": 1.6, "CCSD(T)": 1.61, "ZBL": 1.65, "Kr–C": 1.59, "Molière": 1.88}, "formulas'_errors_in_%_of_r²SCAN's_area": {"ZBL": 2.9, "Kr–C": -1.0, "Molière": 17.3}, "nuclear_stopping": {"Br on Ru": {"energy_in_the_laboratory_eV": 1791, "eV_Å²": {"r²SCAN": 1420.0, "ZBL": 1460.0}}, "Ru on Br": {"energy_in_the_laboratory_eV": 2265, "eV_Å²": {"r²SCAN": 1790.0, "ZBL": 1840.0}}}}, {"energy_eV": 3000, "area_Å²": {"r²SCAN": 0.843, "LDA": 0.841, "PBE0": 0.843, "ωB97M-V": 0.843, "Hartree–Fock": 0.844, "MP2": 0.843, "CCSD(T)": 0.843, "ZBL": 0.861, "Kr–C": 0.834, "Molière": 0.979}, "formulas'_errors_in_%_of_r²SCAN's_area": {"ZBL": 2.1, "Kr–C": -1.1, "Molière": 16.1}, "nuclear_stopping": {"Br on Ru": {"energy_in_the_laboratory_eV": 5372, "eV_Å²": {"r²SCAN": 2230.0, "ZBL": 2280.0}}, "Ru on Br": {"energy_in_the_laboratory_eV": 6795, "eV_Å²": {"r²SCAN": 2830.0, "ZBL": 2890.0}}}}]}, "electronic_states": {"about": "In r²SCAN. The screening is the energy as a share of the bare nuclei's repulsion. The spin is the excess of electrons with one spin over those with the other, or 2S. Where S² is well over S(S + 1), the determinant mixes several spin states, and its spin needn't be the true ground state's. Other methods' spins are given where their lowest configuration's differs. A dipole is positive if the second atom's end is. The next configuration's energy is over the lowest's, and is given only where one that was run lies within 1 eV. It has to differ in its numbers of σ, π, δ or φ electrons, or of doubly filled orbitals.", "values": [{"distance_Å": 0.3, "screening": 0.129, "electrons": "30 σ, 36 π, 12 δ, 1 φ", "spin": 1, "S²": 0.75, "highest_filled_level_eV": -5.07, "dipole_D": -1.93, "next_configuration_eV": 0.1, "starts_tried": 8}, {"distance_Å": 0.35, "screening": 0.1, "electrons": "30 σ, 36 π, 12 δ, 1 φ", "spin": 1, "S²": 0.75, "highest_filled_level_eV": -1.07, "dipole_D": -2.16, "starts_tried": 10}, {"distance_Å": 0.4, "screening": 0.0806, "electrons": "31 σ, 36 π, 12 δ", "spin": 1, "S²": 0.75, "highest_filled_level_eV": -2.41, "dipole_D": 2.64, "starts_tried": 8}, {"distance_Å": 0.45, "screening": 0.0654, "electrons": "31 σ, 36 π, 12 δ", "spin": 1, "S²": 0.76, "highest_filled_level_eV": -5.38, "dipole_D": -0.26, "starts_tried": 7}, {"distance_Å": 0.5, "screening": 0.0517, "electrons": "32 σ, 35 π, 12 δ", "spin": 1, "S²": 0.76, "highest_filled_level_eV": -5.72, "dipole_D": -1.66, "next_configuration_eV": 0.11, "starts_tried": 6}, {"distance_Å": 0.6, "screening": 0.0336, "electrons": "32 σ, 35 π, 12 δ", "spin": 1, "S²": 0.76, "highest_filled_level_eV": -4.81, "dipole_D": -1.67, "starts_tried": 6}, {"distance_Å": 0.7, "screening": 0.0231, "electrons": "32 σ, 35 π, 12 δ", "spin": 1, "S²": 0.76, "highest_filled_level_eV": -4.95, "dipole_D": -2.0, "starts_tried": 6}, {"distance_Å": 0.8, "screening": 0.0164, "electrons": "32 σ, 35 π, 12 δ", "spin": 1, "S²": 0.76, "highest_filled_level_eV": -5.4, "dipole_D": -1.8, "next_configuration_eV": 0.19, "starts_tried": 7}, {"distance_Å": 0.9, "screening": 0.0116, "electrons": "32 σ, 35 π, 12 δ", "spin": 1, "S²": 0.75, "highest_filled_level_eV": -5.19, "dipole_D": -0.64, "next_configuration_eV": 0.29, "starts_tried": 12}, {"distance_Å": 1.0, "screening": 0.0081, "electrons": "33 σ, 34 π, 12 δ", "spin": 3, "S²": 3.76, "highest_filled_level_eV": -4.58, "dipole_D": -1.69, "spin_in_other_methods": {"PBE0": 1, "ωB97M-V": 1, "Hartree–Fock": 1, "CCSD(T)": 1}, "next_configuration_eV": 0.12, "starts_tried": 14}, {"distance_Å": 1.1, "screening": 0.00555, "electrons": "33 σ, 34 π, 12 δ", "spin": 3, "S²": 3.76, "highest_filled_level_eV": -5.02, "dipole_D": -0.9, "starts_tried": 14}, {"distance_Å": 1.2, "screening": 0.00379, "electrons": "33 σ, 34 π, 12 δ", "spin": 3, "S²": 3.76, "highest_filled_level_eV": -4.76, "dipole_D": -0.27, "spin_in_other_methods": {"LDA": 1}, "next_configuration_eV": 0.27, "starts_tried": 17}, {"distance_Å": 1.3, "screening": 0.00257, "electrons": "34 σ, 33 π, 12 δ", "spin": 1, "S²": 0.76, "highest_filled_level_eV": -4.63, "dipole_D": -0.22, "spin_in_other_methods": {"Hartree–Fock": 3}, "next_configuration_eV": 0.12, "starts_tried": 16}, {"distance_Å": 1.4, "screening": 0.00171, "electrons": "34 σ, 33 π, 12 δ", "spin": 1, "S²": 0.76, "highest_filled_level_eV": -4.64, "dipole_D": 0.08, "spin_in_other_methods": {"Hartree–Fock": 3}, "next_configuration_eV": 0.2, "starts_tried": 18}, {"distance_Å": 1.5, "screening": 0.00109, "electrons": "34 σ, 34 π, 11 δ", "spin": 3, "S²": 3.77, "highest_filled_level_eV": -5.08, "dipole_D": 0.9, "spin_in_other_methods": {"LDA": 1, "ωB97M-V": 1, "MP2": 1, "CCSD(T)": 1}, "next_configuration_eV": 0.2, "starts_tried": 20}, {"distance_Å": 1.6, "screening": 0.000634, "electrons": "34 σ, 34 π, 11 δ", "spin": 3, "S²": 3.77, "highest_filled_level_eV": -4.97, "dipole_D": 1.1, "next_configuration_eV": 0.57, "starts_tried": 16}, {"distance_Å": 1.8, "screening": 7.82e-05, "electrons": "34 σ, 34 π, 11 δ", "spin": 3, "S²": 3.77, "highest_filled_level_eV": -4.8, "dipole_D": 1.62, "next_configuration_eV": 0.61, "starts_tried": 20}, {"distance_Å": 2.0, "screening": -0.000194, "electrons": "34 σ, 34 π, 11 δ", "spin": 3, "S²": 3.77, "highest_filled_level_eV": -4.73, "dipole_D": 2.4, "next_configuration_eV": 0.29, "starts_tried": 24}, {"distance_Å": 2.2, "screening": -0.000315, "electrons": "34 σ, 34 π, 11 δ", "spin": 3, "S²": 3.76, "highest_filled_level_eV": -4.76, "dipole_D": 3.34, "spin_in_other_methods": {"Hartree–Fock": 5}, "next_configuration_eV": 0.1, "starts_tried": 26}]}, "convergence_with_the_basis": [{"distance_Å": 0.45, "r²SCAN_eV": {"double_zeta": 3249.9, "triple_zeta": 3223.4, "quadruple_zeta": 3220.1}, "triple_over_quadruple_in_%": 0.1}, {"distance_Å": 0.9, "r²SCAN_eV": {"double_zeta": 288.1, "triple_zeta": 286.1, "quadruple_zeta": 285.1}, "triple_over_quadruple_in_%": 0.4}, {"distance_Å": 1.4, "r²SCAN_eV": {"double_zeta": 27.53, "triple_zeta": 27.03, "quadruple_zeta": 26.94}, "triple_over_quadruple_in_%": 0.3}, {"distance_Å": 1.8, "r²SCAN_eV": {"double_zeta": 1.012, "triple_zeta": 0.963, "quadruple_zeta": 0.947}, "triple_over_quadruple_in_%": 1.7}], "against_VASP": {"about": "How close VASP's PAW files can come. These are other runs than those above: r²SCAN without spin and with Fermi smearing of 0.3 eV, for the pair and its atoms, so that both codes treat spin and occupations alike. The values are free energies. VASP had its PBE-made files, a cubic box of 11 Å and the stated cutoff. Its error is against PySCF with all electrons, and includes those of its frozen cores, its overlapping spheres, its cutoff and its box, and that of PySCF's basis. The box's reached 3.5% in tests with Cs, at 3 eV. VASP's error is given as a percentage only where the all-electron repulsion is over 3 eV. A null is a run that didn't converge or finish, as VASP's may not where its spheres overlap far.", "values": [{"distance_Å": 1.0, "all_electrons_eV": 178.1, "VASP_eV": {"Br and Ru at 400 eV": 104.5, "Br and Ru_pv at 400 eV": 131.0, "Br_GW and Ru_sv_GW at 900 eV": 144.7}, "error_in_%": {"Br and Ru at 400 eV": -41.3, "Br and Ru_pv at 400 eV": -26.4, "Br_GW and Ru_sv_GW at 900 eV": -18.7}}, {"distance_Å": 1.1, "all_electrons_eV": 110.8, "VASP_eV": {"Br and Ru at 400 eV": 74.21, "Br and Ru_pv at 400 eV": 87.79, "Br_GW and Ru_sv_GW at 900 eV": 94.32}, "error_in_%": {"Br and Ru at 400 eV": -33.0, "Br and Ru_pv at 400 eV": -20.8, "Br_GW and Ru_sv_GW at 900 eV": -14.9}}, {"distance_Å": 1.2, "all_electrons_eV": 68.72, "VASP_eV": {"Br and Ru at 400 eV": 53.19, "Br and Ru_pv at 400 eV": 59.24, "Br_GW and Ru_sv_GW at 900 eV": 61.25}, "error_in_%": {"Br and Ru at 400 eV": -22.6, "Br and Ru_pv at 400 eV": -13.8, "Br_GW and Ru_sv_GW at 900 eV": -10.9}}, {"distance_Å": 1.3, "all_electrons_eV": 42.28, "VASP_eV": {"Br and Ru at 400 eV": 37.5, "Br and Ru_pv at 400 eV": 39.05, "Br_GW and Ru_sv_GW at 900 eV": 39.09}, "error_in_%": {"Br and Ru at 400 eV": -11.3, "Br and Ru_pv at 400 eV": -7.6, "Br_GW and Ru_sv_GW at 900 eV": -7.6}}, {"distance_Å": 1.4, "all_electrons_eV": 25.53, "VASP_eV": {"Br and Ru at 400 eV": 24.76, "Br and Ru_pv at 400 eV": 24.59, "Br_GW and Ru_sv_GW at 900 eV": 24.26}, "error_in_%": {"Br and Ru at 400 eV": -3.0, "Br and Ru_pv at 400 eV": -3.7, "Br_GW and Ru_sv_GW at 900 eV": -5.0}}, {"distance_Å": 1.5, "all_electrons_eV": 14.76, "VASP_eV": {"Br and Ru at 400 eV": 14.96, "Br and Ru_pv at 400 eV": 14.54, "Br_GW and Ru_sv_GW at 900 eV": 14.32}, "error_in_%": {"Br and Ru at 400 eV": 1.3, "Br and Ru_pv at 400 eV": -1.4, "Br_GW and Ru_sv_GW at 900 eV": -3.0}}, {"distance_Å": 1.6, "all_electrons_eV": 7.766, "VASP_eV": {"Br and Ru at 400 eV": 8.005, "Br and Ru_pv at 400 eV": 7.732, "Br_GW and Ru_sv_GW at 900 eV": 7.627}, "error_in_%": {"Br and Ru at 400 eV": 3.1, "Br and Ru_pv at 400 eV": -0.4, "Br_GW and Ru_sv_GW at 900 eV": -1.8}}, {"distance_Å": 1.8, "all_electrons_eV": 0.307, "VASP_eV": {"Br and Ru at 400 eV": 0.358, "Br and Ru_pv at 400 eV": 0.285, "Br_GW and Ru_sv_GW at 900 eV": 0.269}}, {"distance_Å": 2.0, "all_electrons_eV": -2.647, "VASP_eV": {"Br and Ru at 400 eV": -2.648, "Br and Ru_pv at 400 eV": -2.667, "Br_GW and Ru_sv_GW at 900 eV": -2.674}}, {"distance_Å": 2.2, "all_electrons_eV": -3.587, "VASP_eV": {"Br and Ru at 400 eV": -3.601, "Br and Ru_pv at 400 eV": -3.597, "Br_GW and Ru_sv_GW at 900 eV": -3.602}}]}, "run_times": ["a free atom's levels in PySCF, in r²SCAN and then Hartree–Fock, to choose its frozen core, 2 runs (1 atoms): 5 to 31 s each on 16 vCPUs (AMD EPYC).", "all-electron runs of a free atom in PySCF: a search of its configurations in r²SCAN, and then LDA, PBE0, ωB97M-V, Hartree–Fock, MP2 and CCSD(T), 2 runs (1 atoms): 13 to 129 s each on 16 vCPUs (AMD EPYC).", "all-electron runs of the pair at each distance in PySCF: a search of its configurations in r²SCAN, and then LDA, PBE0, ωB97M-V, Hartree–Fock, MP2 and CCSD(T) (2 atoms): 3,166 s on 32 vCPUs (AMD EPYC).", "a search of the pair's configurations, in all-electron Hartree–Fock in PySCF (2 atoms): 1,947 s on 16 vCPUs (AMD EPYC).", "all-electron runs of a free atom in PySCF, from each high-spin filling of its s and d orbitals: r²SCAN, LDA, PBE0, ωB97M-V, Hartree–Fock, MP2 and CCSD(T) (1 atoms): 512 s on 16 vCPUs (AMD EPYC).", "all-electron r²SCAN single points without spin in PySCF, of the pair and its atoms (2 atoms): 142 s on 16 vCPUs (AMD EPYC)."]}